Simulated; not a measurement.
{"material": "rutile TiO₂ with 4 Mg for Ti and 8 Ta for Ti in 12 formula units, in the lowest arrangement found, stress-free", "wanted": "its permittivity, soft modes and gap, as a capacitor's dielectric", "series": ["rutile TiO₂ with n times 1 Mg for Ti and 2 Ta for Ti, in the lowest arrangement found, stress-free: the share changes", "rutile TiO₂ with 4 Mg for Ti and 8 M for Ti in 12 formula units, in the lowest arrangement found, stress-free: M changes", "rutile TiO₂ with 4 Mg for Ti in 12 formula units, made neutral, in the lowest arrangement found, stress-free: what makes it neutral changes", "rutile TiO₂ with 4 M for Ti and 8 Ta for Ti in 12 formula units, in the lowest arrangement found, stress-free: M changes"], "method": "Plane-wave PAW DFT in VASP 6.6.1 (a patched build, r10), at 0 K and without spin, in a neutral periodic cell, Mg₄Ta₈O₂₄. It has a cutoff of 600 eV, mostly the GW potentials, a correction for Pulay stress, and 8 k-points, moved a quarter of a step off Γ. The learned potential PET-MAD relaxed all 28 distinct arrangements of the added and missing atoms. It then searched for distortions from 202 shaken starts, and PBEsol relaxed its lowest minimum. The arrangements had two searches, of which the second and longer favoured symmetric ones, and replaced the first only if PBEsol put it 3 meV per formula unit lower. As the cell repeats, its added Ta and Mg atoms form an endless network of sites under 4.7 Å apart. Each functional relaxed the atoms and the lattice itself, and went on downhill wherever a vibration at Γ was unstable, alone or with a strain, whose stiffness was taken from the learned potential. So only distortions with this cell's period were tried. Force constants are by central differences: along all 105 directions in PBEsol, and along the soft and polar ones (17 in r²SCAN+rVV10 and 17 in the LDA) in the others, with PBEsol's between the rest. Optical permittivities and Born charges are by perturbation theory, which VASP doesn't have for meta-GGAs. So each permittivity that is labelled r²SCAN+rVV10 has that functional's structure and forces, but PBEsol's optical part and Born charges on that structure. For fields of 1 MV/cm, the atoms are relaxed at fixed strain under the field's forces on their zero-field Born charges, with the symmetry that the field leaves. Gaps are on a finer mesh through Γ. A hybrid's is for the r²SCAN+rVV10 structure, as PBEsol's gap there plus the hybrid's change from it on a coarse mesh. The dielectric-dependent hybrid is PBE0 with its share of exact exchange set to 1 over PBEsol's mean optical permittivity there.", "definitions": "Permittivities are relative and at fixed strain, for one domain with classical ions at 0 K, and have no part from moving walls, hopping defects or carriers. a, b and c are the conventional axes of the ideal rutile structure, as this cell deforms them. Where it shears them, values along a, b and c are along the three perpendicular directions that lie nearest to them. A mean is a third of the trace. A numerical range is for every force constant being 0.1 eV/Å² stiffer or softer, and a permittivity is given as over a value where a direction that carries a dipole is too flat to resolve. The permittivity between two fields is the change in electric displacement over the change in field, each applied to the relaxed cell. An axis's soft mode is the lowest transverse vibration that gives at least a tenth of the ions' permittivity along it, or else the one that gives most. Where several give about a tenth, a slight change in the forces can change which that is. A negative frequency is an imaginary one. A polar distortion is one that allows a polarisation which the ions on their ideal sites wouldn't, and may be only a dopant's off-centring. Shifts are from the nearest ideal sites, less the anions' mean shift. Their polarisation has no part from the electrons, and includes that of the atoms that move around a dopant or vacancy, which isn't ferroelectricity. Space groups hold within 0.012 Å, and coordinations are Hoppe's effective ones. A cell's framework is the bonds of the cations on Ti's sites, up to 1.3 times each one's mean length. The cell counts as its phase while it keeps most of the ideal framework's bonds, gains few others, and keeps roughly its shape, so it may be tilted, distorted, or rebuilt around a dopant.", "known_errors": ["Against measurements, where the first method is judged by marks that were set beforehand. In these checks alone, a cell with any polar distortion counts as having a 1/ε of 0, since none of the measured crystals is ferroelectric.", "1/ε of rutile, anatase, SnO₂ and GeO₂ at room temperature, in r²SCAN+rVV10, PBEsol and the LDA: 7 values are off by a mean 27%, 31% and 21%, or with signs −23%, −31% and −19% (mark 20%). That misses.", "1/ε of rutile, titanates and BaZrO₃ under 50 K, in r²SCAN+rVV10, PBEsol and the LDA: 6 values are off by a mean 32%, 49% and 31%, or with signs −27%, −49% and −2.7% (mark 20%). That misses.", "1/ε between undoped oxides or their axes, in r²SCAN+rVV10, PBEsol and the LDA: 20 changes are off by 23%, 24% and 26% of their mean size (mark 50%); the sign is right in 20, 20 and 20 of 20 (mark 80%). That passes. Scored again afterwards, with each polar cell's own permittivity: 20 changes are off by 24%, 26% and 26% of their mean size; the sign is right in 20, 19 and 20 of 20.", "1/ε with doping or alloying, in rutile, perovskites and MgO, where Al in rutile has only a sign, in r²SCAN+rVV10, PBEsol and the LDA: 7 changes are off by 132%, 122% and 136% of their mean size (mark 50%); the sign is right in 8, 5 and 7 of 10 (mark 80%). That misses. Scored again afterwards, with each polar cell's own permittivity: 7 changes are off by 62%, 72% and 63% of their mean size; the sign is right in 8, 6 and 7 of 10.", "SrTiO₃'s permittivity between ±1 MV/cm at room temperature, from a fit that is probably extrapolated, and which of two directions in rutile a field lowers more, in r²SCAN+rVV10, PBEsol and the LDA: 1 value is off by 39%, 54% and 17%, or with signs 39%, 54% and 17% (mark 30%); the sign is right in 1, 1 and 1 of 1 (mark 100%). That misses.", "Undoped oxides' soft modes at room temperature, in r²SCAN+rVV10, PBEsol and the LDA: 11 values are off by a mean 17%, 27% and 15%, or with signs −14%, −27% and −9% (mark 15%). That misses.", "Undoped oxides' lattice constants at room temperature, in r²SCAN+rVV10, PBEsol and the LDA: 12 values are off by a mean 0.2%, 0.3% and 1.2%, or with signs −0.2%, −0.3% and −1.2% (mark 0.5%). That passes.", "Undoped oxides' optical permittivity, which for the first method is PBEsol's on its structure, in r²SCAN+rVV10, PBEsol and the LDA: 7 values are off by a mean 15%, 16% and 15%, or with signs 15%, 16% and 15% (mark 10%). That misses.", "Undoped oxides' gaps, mostly optical ones, in HSE06, the dielectric-dependent hybrid, r²SCAN+rVV10, PBEsol and the LDA: 18 values are off by a mean 8%, 6%, 29%, 42% and 40%, or with signs −2.6%, 3.0%, −29%, −42% and −40% (mark 10%); 11 changes are off by 38%, 20%, 38%, 48% and 43% of their mean size (mark 50%); the sign is right in 10, 11, 10, 9 and 10 of 11 (mark 80%). That passes.", "Undoped rutile TiO₂ is much too soft here. Its permittivity in r²SCAN+rVV10 is about 270 along a and 440 along c, against a measured 90 and 167 at room temperature, and 115 and 251 at 4 K (Samara and Peercy). So it probably turns polar too readily with strain or dopants. In PBEsol even the stress-free crystal distorts, by its vibration at (½, ½, ¼), which the real one doesn't.", "A ferroelectric cell's permittivity is that of one frozen domain. So a dopant or strain that makes it more polar can lower it here, and yet raise it at room temperature, by bringing the Curie point nearer. No such permittivity has a check against measurements.", "A finer k-mesh moved a soft mode's force constant by up to 0.1 eV/Å² in rutile, anatase and SrTiO₃, which is about 3% of a permittivity of 100, and 30% of one of 1,000. Equivalent axes can differ by as much. Four cases were repeated whole on finer meshes, which moved their gaps by under 1%.", "In the first 63 repeats in Quantum ESPRESSO, with other potentials, PBEsol's 1/ε differed by a median 3%. Soft crystals differed more: KTaO₃'s permittivity was about 330 here and 2,500 there, and BaO's 109 and 75.", "A doped cell is one arrangement, and not an average over them. So the arrangement, and the cell's shape, can decide the sign of a change, and of a trend with the share.", "The learned potential slightly favours polar forms. Of the first 135 cells that were searched again from another seed, two ended lower, by 1 and 4 meV per formula unit. "], "static_permittivity_along_a_b_c": {"r²SCAN+rVV10": [29.0, 29.0, 30.7], "PBEsol": [30.6, 30.6, 31.9], "LDA": [28.5, 28.5, 30.1]}, "mean_static_permittivity": {"r²SCAN+rVV10": 29.5, "PBEsol": 31.0, "LDA": 29.1}, "optical_permittivity_along_a_b_c": {"PBEsol on the r²SCAN+rVV10 structure": [4.98, 4.98, 5.47], "PBEsol": [4.98, 4.98, 5.44], "LDA": [5.0, 5.0, 5.49]}, "along c (the most polarisable axis in PBEsol)": {"static_permittivity's_numerical_range": {"r²SCAN+rVV10": [30.5, 30.9], "PBEsol": [31.7, 32.2], "LDA": [30.0, 30.3]}, "permittivity_between_fields_of_±1_MV_per_cm": {"r²SCAN+rVV10": 30.7, "PBEsol": 32.0, "LDA": 30.2}, "polarisation_gained_in_each_field_uC_per_cm2": {"r²SCAN+rVV10": [2.63, 2.63], "PBEsol": [2.74, 2.74], "LDA": [2.58, 2.58]}, "energy_stored_in_each_field_J_per_cm3": {"r²SCAN+rVV10": [1.32, 1.32], "PBEsol": [1.37, 1.37], "LDA": [1.29, 1.29]}}, "soft_mode_along_a_b_c_per_cm": {"r²SCAN+rVV10": [221, 221, 292], "PBEsol": [213, 213, 284], "LDA": [219, 219, 297]}, "its_share_of_the_ions'_permittivity": {"r²SCAN+rVV10": [0.74, 0.74, 0.92], "PBEsol": [0.74, 0.74, 0.93], "LDA": [0.74, 0.74, 0.91]}, "the_cell's_lowest_and_highest_optical_vibration_per_cm": {"PBEsol": [32, 879]}, "gap_eV": {"r²SCAN+rVV10": 3.4, "PBEsol": 2.92, "LDA": 2.92, "HSE06": 4.43, "dielectric-dependent hybrid": 4.69}, "dielectric-dependent_hybrid's_share_of_exact_exchange": 0.195, "space_group": {"r²SCAN+rVV10": "P4_2/mnm", "PBEsol": "P4_2/mnm", "LDA": "P4_2/mnm"}, "a_b_c_A": {"r²SCAN+rVV10": [4.709, 4.709, 3.058], "PBEsol": [4.727, 4.727, 3.059], "LDA": [4.688, 4.688, 3.038]}, "angles_deg": {"r²SCAN+rVV10": [90.0, 90.0, 90.0], "PBEsol": [90.0, 90.0, 90.0], "LDA": [90.0, 90.0, 90.0]}, "volume_per_formula_unit_A3": {"r²SCAN+rVV10": 33.91, "PBEsol": 34.18, "LDA": 33.39}, "what_explains_them_in_r²SCAN+rVV10": {"by_element": {"Ta": {"mean_bond_A": 1.984, "shortest_bond_A": 1.974, "coordination": 6.0, "largest_shift_A": 0.01, "mean_PBEsol_born_charge_along_a_b_c_e": [6.86, 6.86, 7.83]}, "Mg": {"mean_bond_A": 2.082, "shortest_bond_A": 2.062, "coordination": 6.0, "largest_shift_A": 0.0, "mean_PBEsol_born_charge_along_a_b_c_e": [2.31, 2.31, 2.5]}, "O": {"largest_shift_A": 0.09, "mean_PBEsol_born_charge_along_a_b_c_e": [-2.67, -2.67, -3.03]}}, "framework's_bonds": {"ideal": 72, "lost": 0, "new": 0}, "valence_edge": {"over_the_mean_potential_at_the_oxygen_cores_eV": 122.5, "elements'_shares": {"O": 1.0}}, "conduction_edge": {"over_the_mean_potential_at_the_oxygen_cores_eV": 125.91, "elements'_shares": {"Ta": 0.91, "O": 0.09}}}, "changes": {"from": "rutile TiO₂, stress-free", "1000 over the mean static permittivity": {"r²SCAN+rVV10": 30.8, "PBEsol": 30.1, "LDA": 30.3, "methods_agree_on_the_sign": "yes"}, "the permittivity between fields of ±1 MV/cm along the most polarisable axis": {"r²SCAN+rVV10": -273.3, "PBEsol": -383.0, "LDA": -241.8, "methods_agree_on_the_sign": "yes"}, "the gap, in eV": {"r²SCAN+rVV10": 1.19, "PBEsol": 1.05, "LDA": 1.08, "HSE06": 1.03, "dielectric-dependent hybrid": 1.69, "methods_agree_on_the_sign": "yes"}}, "r²SCAN+rVV10_structure": {"cell_A": [[4.709, 4.709, 0.0], [4.709, -4.709, 0.0], [0.0, 0.0, -9.174]], "fractional_positions": {"Ta": "0.0000 0.5000 0.8323; 0.0000 0.5000 0.1677; 0.5000 0.0000 0.8323; 0.0000 0.0000 0.6677; 0.0000 0.0000 0.3323; 0.5000 0.0000 0.1677; 0.5000 0.5000 0.6677; 0.5000 0.5000 0.3323", "Mg": "0.0000 0.5000 0.5000; 0.5000 0.0000 0.5000; 0.0000 0.0000 0.0000; 0.5000 0.5000 0.0000", "O": "0.0000 0.2019 0.8252; 0.0000 0.7981 0.8252; 0.2019 0.5000 0.6748; 0.0000 0.1903 0.5000; 0.0000 0.8097 0.5000; 0.2019 0.5000 0.3252; 0.0000 0.2019 0.1748; 0.0000 0.7981 0.1748; 0.1903 0.5000 0.0000; 0.5000 0.2981 0.8252; 0.2981 0.0000 0.6748; 0.7019 0.0000 0.6748; 0.5000 0.3097 0.5000; 0.2981 0.0000 0.3252; 0.7019 0.0000 0.3252; 0.5000 0.2981 0.1748; 0.3097 0.0000 0.0000; 0.6903 0.0000 0.0000; 0.5000 0.7019 0.8252; 0.5000 0.6903 0.5000; 0.5000 0.7019 0.1748; 0.7981 0.5000 0.6748; 0.7981 0.5000 0.3252; 0.8097 0.5000 0.0000"}}, "run_times": ["a search with the learned potential PET-MAD, 3 runs (36 atoms): 177 to 244 s each on 16 vCPUs (AMD EPYC).", "a search with the learned potential PET-MAD, 3 runs (36 atoms): 164 to 274 s each on 32 vCPUs (AMD EPYC).", "PBEsol relaxation in VASP, 14 runs (36 atoms): 186 to 573 s each on 32 vCPUs (AMD EPYC, Intel Xeon).", "PBEsol forces on displaced atoms in VASP, 13 runs (36 atoms): 592 to 1,579 s each on 32 vCPUs (AMD EPYC, Intel Xeon).", "r²SCAN+rVV10 relaxation in VASP, 3 runs (36 atoms): 526 to 993 s each on 32 vCPUs (AMD EPYC, Intel Xeon).", "PBEsol permittivity and Born charges by perturbation theory in VASP, 3 runs (36 atoms): 703 to 1,259 s each on 32 vCPUs (AMD EPYC).", "r²SCAN+rVV10 forces on displaced atoms in VASP, 10 runs (36 atoms): 681 to 1,563 s each on 32 vCPUs (AMD EPYC, Intel Xeon).", "r²SCAN+rVV10 relaxation under constant forces in VASP (36 atoms): 463 s on 32 vCPUs (AMD EPYC).", "r²SCAN+rVV10 levels on a fine mesh in VASP (36 atoms): 534 s on 32 vCPUs (AMD EPYC).", "PBEsol relaxation under constant forces in VASP (36 atoms): 185 s on 32 vCPUs (AMD EPYC).", "PBEsol levels on a fine mesh in VASP, 4 runs (36 atoms): 255 to 494 s each on 32 vCPUs (AMD EPYC, Intel Xeon).", "LDA relaxation in VASP, 3 runs (36 atoms): 205 to 909 s each on 32 vCPUs (AMD EPYC, Intel Xeon).", "LDA forces on displaced atoms in VASP, 6 runs (36 atoms): 228 to 1,141 s each on 32 vCPUs (AMD EPYC, Intel Xeon).", "LDA permittivity and Born charges by perturbation theory in VASP (36 atoms): 1,453 s on 32 vCPUs (AMD EPYC).", "LDA relaxation under constant forces in VASP (36 atoms): 143 s on 32 vCPUs (AMD EPYC).", "LDA levels on a fine mesh in VASP (36 atoms): 321 s on 32 vCPUs (AMD EPYC).", "HSE06 single point in VASP, 3 runs (36 atoms): 2,697 to 4,474 s each on 32 vCPUs (AMD EPYC).", "dielectric-dependent hybrid single point in VASP (36 atoms): 1,552 s on 32 vCPUs (AMD EPYC)."]}